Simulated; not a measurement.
{"series": "a molecule that takes the H off one passivated site (at H102, a dangling bond on Si, backed by two Si and one O) in a stack of HfO₂/SiO₂ on Si(001), by the molecule", "what_changes": "the molecule", "about": "These values are gathered from the members' own records, and the series may have further members that aren't given here. A pair of members is compared in the methods that have both. The methods disagree on it if two put it in opposite orders, each by more than any stated margin, and it's otherwise too close to tell if one is within that margin. Signs are counted likewise. A percentage is null where the mean size is within the margin. Agreement between methods doesn't show that they're right.", "quantities": [{"quantity": "the barrier from the start, in eV", "methods_and_checks": [{"for": ["HCl", "HF"], "about": "Plane-wave PAW DFT, with waves that fade out about a cutoff of 510 eV and end at 561, the one k-point (¼, ¼, ¼) and 0.01 eV of Gaussian smearing. A learned potential proposed each route, and r²SCAN and HSE06 each relaxed its ends and its elastic band, unless a member's note says otherwise. The other hybrids are single points on HSE06's path, and the other functionals on r²SCAN's. Each member has its own lowest route, so the partner atoms can differ, as well as what the series changes. A route has a start and an end. Each is this route's own local minimum, with the reactants or the products side by side, and their lowest form can lie well under it. A site alone was relaxed once from the clean stack's structure, with no search for lower forms. Against 10 measured activation energies of H₂'s reaction with dangling bonds and of the H's loss, with zero-point terms, HSE06 was 0.35 eV off on average (16% of their size). That missed our marks, but beat predicting no change between like cases. The others' mean misses were: HISS 0.36 eV (17%), r²SCAN 0.39 eV (18%). At the Si and Ge of a channel, its barriers counted from H₂ in the gas were on average 0.33 eV too low (21%), and its energies to free an H atom 0.48 eV too high (18%). Some of the measured barriers count from H₂ dissolved in the oxide, which could move that first error by 0.1 eV (6%) either way. Those are all in Si, SiGe, SiC or SiO₂, and no other material's, passivant's or step's energy was checked."}, {"for": ["H₂", "H₂O", "NH₃"], "about": "Plane-wave PAW DFT, with waves that fade out about a cutoff of 510 eV and end at 561, the one k-point (¼, ¼, ¼) and 0.01 eV of Gaussian smearing. A learned potential proposed each route, and r²SCAN and HSE06 each relaxed its ends and its elastic band, unless a member's note says otherwise. The other hybrids are single points on HSE06's path, and the other functionals on r²SCAN's. Each member has its own lowest route, so the partner atoms can differ, as well as what the series changes. A route has a start and an end. Each is this route's own local minimum, with the reactants or the products side by side, and their lowest form can lie well under it. Against 10 measured activation energies of H₂'s reaction with dangling bonds and of the H's loss, with zero-point terms, HSE06 was 0.35 eV off on average (16% of their size). That missed our marks, but beat predicting no change between like cases. The others' mean misses were: HISS 0.36 eV (17%), r²SCAN 0.39 eV (18%). At the Si and Ge of a channel, its barriers counted from H₂ in the gas were on average 0.33 eV too low (21%), and its energies to free an H atom 0.48 eV too high (18%). Some of the measured barriers count from H₂ dissolved in the oxide, which could move that first error by 0.1 eV (6%) either way. Those are all in Si, SiGe, SiC or SiO₂, and no other material's, passivant's or step's energy was checked."}], "members": [{"member": "HCl", "note": "In r²SCAN another route's end, with the products placed otherwise, lies 0.25 eV under this one's, so the barrier from there is that much higher.", "HSE06": 2.59, "HISS": 2.68, "r²SCAN": 2.61, "r²SCAN+rVV10": 2.6, "RPBE": 2.79}, {"member": "HF", "HSE06": 0.79, "HISS": 0.85, "r²SCAN": 0.76, "r²SCAN+rVV10": 0.77, "RPBE": 0.57}, {"member": "H₂", "note": "In HSE06 the path passes a well of at least 0.76 eV, so it is more than one step, and only one of its tops was climbed. In r²SCAN the path passes a well of at least 0.52 eV, so it is more than one step, and only one of its tops was climbed.", "HSE06": 1.81, "HISS": 1.97, "r²SCAN": 1.77, "r²SCAN+rVV10": 1.76, "RPBE": 1.69}, {"member": "H₂O", "note": "In HSE06 the molecule starts bonded to Hf140, 1.46 eV under the separated parts, so the barrier from the start includes freeing it from there. In r²SCAN another route's end, with the products placed otherwise, lies 0.77 eV under this one's, so the barrier from there is that much higher. An H lies between its bonds at only one of HSE06's and r²SCAN's tops. So r²SCAN's zero-point terms may not suit the hybrids' barriers, and neither the hybrids' rates nor an isotope ratio is given.", "HSE06": 3.34, "HISS": 3.61, "r²SCAN": 3.27, "r²SCAN+rVV10": 3.24, "RPBE": 3.1}, {"member": "NH₃", "note": "In r²SCAN the program warned that an end may lie above its minimum, which would make the barrier from it too low.", "HSE06": 1.43, "HISS": 1.72, "r²SCAN": 1.4, "r²SCAN+rVV10": 1.39, "RPBE": 1.12}], "agreement": {"margin": 0.05, "all methods": {"on_each_member's_sign": {"agree": 5, "disagree": 0}, "on_each_pair's_order": {"agree": 10, "disagree": 0}}, "HISS against HSE06": {"on_each_member's_sign": {"agree": 5, "disagree": 0}, "on_each_pair's_order": {"agree": 10, "disagree": 0}, "mean_difference": 0.174, "mean_absolute_difference_as_percent_of_the_mean_size": 8.7, "mean_absolute_difference_in_changes_between_members_as_percent_of_their_mean_size": 10.2}, "r²SCAN against HSE06": {"on_each_member's_sign": {"agree": 5, "disagree": 0}, "on_each_pair's_order": {"agree": 10, "disagree": 0}, "mean_difference": -0.03, "mean_absolute_difference_as_percent_of_the_mean_size": 1.9, "mean_absolute_difference_in_changes_between_members_as_percent_of_their_mean_size": 3.0}, "r²SCAN+rVV10 against HSE06": {"on_each_member's_sign": {"agree": 5, "disagree": 0}, "on_each_pair's_order": {"agree": 10, "disagree": 0}, "mean_difference": -0.04, "mean_absolute_difference_as_percent_of_the_mean_size": 2.2, "mean_absolute_difference_in_changes_between_members_as_percent_of_their_mean_size": 4.0}, "RPBE against HSE06": {"on_each_member's_sign": {"agree": 5, "disagree": 0}, "on_each_pair's_order": {"agree": 10, "disagree": 0}, "mean_difference": -0.138, "mean_absolute_difference_as_percent_of_the_mean_size": 10.9, "mean_absolute_difference_in_changes_between_members_as_percent_of_their_mean_size": 18.2}}}, {"quantity": "the reverse barrier, in eV", "methods_and_checks": [{"for": ["HCl", "HF"], "about": "Plane-wave PAW DFT, with waves that fade out about a cutoff of 510 eV and end at 561, the one k-point (¼, ¼, ¼) and 0.01 eV of Gaussian smearing. A learned potential proposed each route, and r²SCAN and HSE06 each relaxed its ends and its elastic band, unless a member's note says otherwise. The other hybrids are single points on HSE06's path, and the other functionals on r²SCAN's. Each member has its own lowest route, so the partner atoms can differ, as well as what the series changes. A route has a start and an end. Each is this route's own local minimum, with the reactants or the products side by side, and their lowest form can lie well under it. A site alone was relaxed once from the clean stack's structure, with no search for lower forms. Against 10 measured activation energies of H₂'s reaction with dangling bonds and of the H's loss, with zero-point terms, HSE06 was 0.35 eV off on average (16% of their size). That missed our marks, but beat predicting no change between like cases. The others' mean misses were: HISS 0.36 eV (17%), r²SCAN 0.39 eV (18%). At the Si and Ge of a channel, its barriers counted from H₂ in the gas were on average 0.33 eV too low (21%), and its energies to free an H atom 0.48 eV too high (18%). Some of the measured barriers count from H₂ dissolved in the oxide, which could move that first error by 0.1 eV (6%) either way. Those are all in Si, SiGe, SiC or SiO₂, and no other material's, passivant's or step's energy was checked."}, {"for": ["H₂", "H₂O", "NH₃"], "about": "Plane-wave PAW DFT, with waves that fade out about a cutoff of 510 eV and end at 561, the one k-point (¼, ¼, ¼) and 0.01 eV of Gaussian smearing. A learned potential proposed each route, and r²SCAN and HSE06 each relaxed its ends and its elastic band, unless a member's note says otherwise. The other hybrids are single points on HSE06's path, and the other functionals on r²SCAN's. Each member has its own lowest route, so the partner atoms can differ, as well as what the series changes. A route has a start and an end. Each is this route's own local minimum, with the reactants or the products side by side, and their lowest form can lie well under it. Against 10 measured activation energies of H₂'s reaction with dangling bonds and of the H's loss, with zero-point terms, HSE06 was 0.35 eV off on average (16% of their size). That missed our marks, but beat predicting no change between like cases. The others' mean misses were: HISS 0.36 eV (17%), r²SCAN 0.39 eV (18%). At the Si and Ge of a channel, its barriers counted from H₂ in the gas were on average 0.33 eV too low (21%), and its energies to free an H atom 0.48 eV too high (18%). Some of the measured barriers count from H₂ dissolved in the oxide, which could move that first error by 0.1 eV (6%) either way. Those are all in Si, SiGe, SiC or SiO₂, and no other material's, passivant's or step's energy was checked."}], "members": [{"member": "HCl", "note": "In r²SCAN another route's end, with the products placed otherwise, lies 0.25 eV under this one's, so the barrier from there is that much higher.", "HSE06": 1.81, "HISS": 1.94, "r²SCAN": 1.93, "r²SCAN+rVV10": 1.94, "RPBE": 1.77}, {"member": "HF", "HSE06": 2.67, "HISS": 2.79, "r²SCAN": 2.7, "r²SCAN+rVV10": 2.7, "RPBE": 2.61}, {"member": "H₂", "note": "In HSE06 the path passes a well of at least 0.76 eV, so it is more than one step, and only one of its tops was climbed. In r²SCAN the path passes a well of at least 0.52 eV, so it is more than one step, and only one of its tops was climbed.", "HSE06": 2.23, "HISS": 2.4, "r²SCAN": 2.26, "r²SCAN+rVV10": 2.25, "RPBE": 2.21}, {"member": "H₂O", "note": "In HSE06 the molecule starts bonded to Hf140, 1.46 eV under the separated parts, so the barrier from the start includes freeing it from there. In r²SCAN another route's end, with the products placed otherwise, lies 0.77 eV under this one's, so the barrier from there is that much higher. An H lies between its bonds at only one of HSE06's and r²SCAN's tops. So r²SCAN's zero-point terms may not suit the hybrids' barriers, and neither the hybrids' rates nor an isotope ratio is given.", "HSE06": 1.48, "HISS": 1.69, "r²SCAN": 1.44, "r²SCAN+rVV10": 1.4, "RPBE": 1.23}, {"member": "NH₃", "note": "In r²SCAN the program warned that an end may lie above its minimum, which would make the barrier from it too low.", "HSE06": 1.45, "HISS": 1.71, "r²SCAN": 1.46, "r²SCAN+rVV10": 1.46, "RPBE": 1.2}], "agreement": {"margin": 0.05, "all methods": {"on_each_member's_sign": {"agree": 5, "disagree": 0}, "on_each_pair's_order": {"agree": 9, "disagree": 0, "too_close_to_tell": 1}}, "HISS against HSE06": {"on_each_member's_sign": {"agree": 5, "disagree": 0}, "on_each_pair's_order": {"agree": 9, "disagree": 0, "too_close_to_tell": 1}, "mean_difference": 0.178, "mean_absolute_difference_as_percent_of_the_mean_size": 9.2, "mean_absolute_difference_in_changes_between_members_as_percent_of_their_mean_size": 11.3}, "r²SCAN against HSE06": {"on_each_member's_sign": {"agree": 5, "disagree": 0}, "on_each_pair's_order": {"agree": 9, "disagree": 0, "too_close_to_tell": 1}, "mean_difference": 0.03, "mean_absolute_difference_as_percent_of_the_mean_size": 2.4, "mean_absolute_difference_in_changes_between_members_as_percent_of_their_mean_size": 10.7}, "r²SCAN+rVV10 against HSE06": {"on_each_member's_sign": {"agree": 5, "disagree": 0}, "on_each_pair's_order": {"agree": 9, "disagree": 0, "too_close_to_tell": 1}, "mean_difference": 0.022, "mean_absolute_difference_as_percent_of_the_mean_size": 2.8, "mean_absolute_difference_in_changes_between_members_as_percent_of_their_mean_size": 13.8}, "RPBE against HSE06": {"on_each_member's_sign": {"agree": 5, "disagree": 0}, "on_each_pair's_order": {"agree": 9, "disagree": 0, "too_close_to_tell": 1}, "mean_difference": -0.124, "mean_absolute_difference_as_percent_of_the_mean_size": 6.4, "mean_absolute_difference_in_changes_between_members_as_percent_of_their_mean_size": 21.0}}}, {"quantity": "the reaction energy, in eV", "methods_and_checks": [{"for": ["HCl", "HF"], "about": "Plane-wave PAW DFT, with waves that fade out about a cutoff of 510 eV and end at 561, the one k-point (¼, ¼, ¼) and 0.01 eV of Gaussian smearing. A learned potential proposed each route, and r²SCAN and HSE06 each relaxed its ends and its elastic band, unless a member's note says otherwise. The other hybrids are single points on HSE06's path, and the other functionals on r²SCAN's. Each member has its own lowest route, so the partner atoms can differ, as well as what the series changes. A route has a start and an end. Each is this route's own local minimum, with the reactants or the products side by side, and their lowest form can lie well under it. A site alone was relaxed once from the clean stack's structure, with no search for lower forms. Against 10 measured activation energies of H₂'s reaction with dangling bonds and of the H's loss, with zero-point terms, HSE06 was 0.35 eV off on average (16% of their size). That missed our marks, but beat predicting no change between like cases. The others' mean misses were: HISS 0.36 eV (17%), r²SCAN 0.39 eV (18%). At the Si and Ge of a channel, its barriers counted from H₂ in the gas were on average 0.33 eV too low (21%), and its energies to free an H atom 0.48 eV too high (18%). Some of the measured barriers count from H₂ dissolved in the oxide, which could move that first error by 0.1 eV (6%) either way. Those are all in Si, SiGe, SiC or SiO₂, and no other material's, passivant's or step's energy was checked."}, {"for": ["H₂", "H₂O", "NH₃"], "about": "Plane-wave PAW DFT, with waves that fade out about a cutoff of 510 eV and end at 561, the one k-point (¼, ¼, ¼) and 0.01 eV of Gaussian smearing. A learned potential proposed each route, and r²SCAN and HSE06 each relaxed its ends and its elastic band, unless a member's note says otherwise. The other hybrids are single points on HSE06's path, and the other functionals on r²SCAN's. Each member has its own lowest route, so the partner atoms can differ, as well as what the series changes. A route has a start and an end. Each is this route's own local minimum, with the reactants or the products side by side, and their lowest form can lie well under it. Against 10 measured activation energies of H₂'s reaction with dangling bonds and of the H's loss, with zero-point terms, HSE06 was 0.35 eV off on average (16% of their size). That missed our marks, but beat predicting no change between like cases. The others' mean misses were: HISS 0.36 eV (17%), r²SCAN 0.39 eV (18%). At the Si and Ge of a channel, its barriers counted from H₂ in the gas were on average 0.33 eV too low (21%), and its energies to free an H atom 0.48 eV too high (18%). Some of the measured barriers count from H₂ dissolved in the oxide, which could move that first error by 0.1 eV (6%) either way. Those are all in Si, SiGe, SiC or SiO₂, and no other material's, passivant's or step's energy was checked."}], "members": [{"member": "HCl", "note": "In r²SCAN another route's end, with the products placed otherwise, lies 0.25 eV under this one's, so the barrier from there is that much higher.", "HSE06": 0.78, "HISS": 0.74, "r²SCAN": 0.68, "r²SCAN+rVV10": 0.65, "RPBE": 1.02}, {"member": "HF", "HSE06": -1.88, "HISS": -1.94, "r²SCAN": -1.95, "r²SCAN+rVV10": -1.93, "RPBE": -2.04}, {"member": "H₂", "note": "In HSE06 the path passes a well of at least 0.76 eV, so it is more than one step, and only one of its tops was climbed. In r²SCAN the path passes a well of at least 0.52 eV, so it is more than one step, and only one of its tops was climbed.", "HSE06": -0.42, "HISS": -0.42, "r²SCAN": -0.48, "r²SCAN+rVV10": -0.49, "RPBE": -0.52}, {"member": "H₂O", "note": "In HSE06 the molecule starts bonded to Hf140, 1.46 eV under the separated parts, so the barrier from the start includes freeing it from there. In r²SCAN another route's end, with the products placed otherwise, lies 0.77 eV under this one's, so the barrier from there is that much higher. An H lies between its bonds at only one of HSE06's and r²SCAN's tops. So r²SCAN's zero-point terms may not suit the hybrids' barriers, and neither the hybrids' rates nor an isotope ratio is given.", "HSE06": 1.85, "HISS": 1.92, "r²SCAN": 1.83, "r²SCAN+rVV10": 1.84, "RPBE": 1.87}, {"member": "NH₃", "note": "In r²SCAN the program warned that an end may lie above its minimum, which would make the barrier from it too low.", "HSE06": -0.02, "HISS": 0.01, "r²SCAN": -0.06, "r²SCAN+rVV10": -0.08, "RPBE": -0.08}], "agreement": {"margin": 0.05, "all methods": {"on_each_member's_sign": {"agree": 4, "disagree": 0, "too_close_to_tell": 1}, "on_each_pair's_order": {"agree": 10, "disagree": 0}}, "HISS against HSE06": {"on_each_member's_sign": {"agree": 4, "disagree": 0, "too_close_to_tell": 1}, "on_each_pair's_order": {"agree": 10, "disagree": 0}, "mean_difference": 0.0, "mean_absolute_difference_as_percent_of_the_mean_size": 4.0, "mean_absolute_difference_in_changes_between_members_as_percent_of_their_mean_size": 3.8}, "r²SCAN against HSE06": {"on_each_member's_sign": {"agree": 4, "disagree": 0, "too_close_to_tell": 1}, "on_each_pair's_order": {"agree": 10, "disagree": 0}, "mean_difference": -0.058, "mean_absolute_difference_as_percent_of_the_mean_size": 5.9, "mean_absolute_difference_in_changes_between_members_as_percent_of_their_mean_size": 2.2}, "r²SCAN+rVV10 against HSE06": {"on_each_member's_sign": {"agree": 4, "disagree": 0, "too_close_to_tell": 1}, "on_each_pair's_order": {"agree": 10, "disagree": 0}, "mean_difference": -0.064, "mean_absolute_difference_as_percent_of_the_mean_size": 6.5, "mean_absolute_difference_in_changes_between_members_as_percent_of_their_mean_size": 3.0}, "RPBE against HSE06": {"on_each_member's_sign": {"agree": 4, "disagree": 0, "too_close_to_tell": 1}, "on_each_pair's_order": {"agree": 10, "disagree": 0}, "mean_difference": -0.012, "mean_absolute_difference_as_percent_of_the_mean_size": 11.7, "mean_absolute_difference_in_changes_between_members_as_percent_of_their_mean_size": 10.6}}}, {"quantity": "the top's height over the separated reactants, with the site neutral, any molecule in the gas and any carrier at the band edge of Si, in eV", "methods_and_checks": [{"for": ["HCl", "HF"], "about": "Plane-wave PAW DFT, with waves that fade out about a cutoff of 510 eV and end at 561, the one k-point (¼, ¼, ¼) and 0.01 eV of Gaussian smearing. A learned potential proposed each route, and r²SCAN and HSE06 each relaxed its ends and its elastic band, unless a member's note says otherwise. The other hybrids are single points on HSE06's path, and the other functionals on r²SCAN's. Each member has its own lowest route, so the partner atoms can differ, as well as what the series changes. A route has a start and an end. Each is this route's own local minimum, with the reactants or the products side by side, and their lowest form can lie well under it. A site alone was relaxed once from the clean stack's structure, with no search for lower forms. Against 10 measured activation energies of H₂'s reaction with dangling bonds and of the H's loss, with zero-point terms, HSE06 was 0.35 eV off on average (16% of their size). That missed our marks, but beat predicting no change between like cases. The others' mean misses were: HISS 0.36 eV (17%), r²SCAN 0.39 eV (18%). At the Si and Ge of a channel, its barriers counted from H₂ in the gas were on average 0.33 eV too low (21%), and its energies to free an H atom 0.48 eV too high (18%). Some of the measured barriers count from H₂ dissolved in the oxide, which could move that first error by 0.1 eV (6%) either way. Those are all in Si, SiGe, SiC or SiO₂, and no other material's, passivant's or step's energy was checked."}, {"for": ["H₂", "H₂O", "NH₃"], "about": "Plane-wave PAW DFT, with waves that fade out about a cutoff of 510 eV and end at 561, the one k-point (¼, ¼, ¼) and 0.01 eV of Gaussian smearing. A learned potential proposed each route, and r²SCAN and HSE06 each relaxed its ends and its elastic band, unless a member's note says otherwise. The other hybrids are single points on HSE06's path, and the other functionals on r²SCAN's. Each member has its own lowest route, so the partner atoms can differ, as well as what the series changes. A route has a start and an end. Each is this route's own local minimum, with the reactants or the products side by side, and their lowest form can lie well under it. Against 10 measured activation energies of H₂'s reaction with dangling bonds and of the H's loss, with zero-point terms, HSE06 was 0.35 eV off on average (16% of their size). That missed our marks, but beat predicting no change between like cases. The others' mean misses were: HISS 0.36 eV (17%), r²SCAN 0.39 eV (18%). At the Si and Ge of a channel, its barriers counted from H₂ in the gas were on average 0.33 eV too low (21%), and its energies to free an H atom 0.48 eV too high (18%). Some of the measured barriers count from H₂ dissolved in the oxide, which could move that first error by 0.1 eV (6%) either way. Those are all in Si, SiGe, SiC or SiO₂, and no other material's, passivant's or step's energy was checked."}], "members": [{"member": "HCl", "note": "In r²SCAN another route's end, with the products placed otherwise, lies 0.25 eV under this one's, so the barrier from there is that much higher.", "HSE06": 2.1, "HISS": 2.12, "r²SCAN": 1.89, "r²SCAN+rVV10": 1.6, "RPBE": 2.7}, {"member": "HF", "HSE06": 1.43, "HISS": 1.48, "r²SCAN": 1.19, "r²SCAN+rVV10": 1.04, "RPBE": 1.64}, {"member": "H₂", "note": "In HSE06 the path passes a well of at least 0.76 eV, so it is more than one step, and only one of its tops was climbed. In r²SCAN the path passes a well of at least 0.52 eV, so it is more than one step, and only one of its tops was climbed.", "HSE06": 2.37, "HISS": 2.51, "r²SCAN": 2.35, "r²SCAN+rVV10": 2.25, "RPBE": 2.55}, {"member": "H₂O", "note": "In HSE06 the molecule starts bonded to Hf140, 1.46 eV under the separated parts, so the barrier from the start includes freeing it from there. In r²SCAN another route's end, with the products placed otherwise, lies 0.77 eV under this one's, so the barrier from there is that much higher. An H lies between its bonds at only one of HSE06's and r²SCAN's tops. So r²SCAN's zero-point terms may not suit the hybrids' barriers, and neither the hybrids' rates nor an isotope ratio is given.", "HSE06": 1.88, "HISS": 2.02, "r²SCAN": 1.63, "r²SCAN+rVV10": 1.39, "RPBE": 2.12}, {"member": "NH₃", "note": "In r²SCAN the program warned that an end may lie above its minimum, which would make the barrier from it too low.", "HSE06": 2.05, "HISS": 2.24, "r²SCAN": 1.8, "r²SCAN+rVV10": 1.53, "RPBE": 2.37}], "agreement": {"margin": 0.05, "all methods": {"on_each_member's_sign": {"agree": 5, "disagree": 0}, "on_each_pair's_order": {"agree": 8, "disagree": 2}}, "HISS against HSE06": {"on_each_member's_sign": {"agree": 5, "disagree": 0}, "on_each_pair's_order": {"agree": 9, "disagree": 0, "too_close_to_tell": 1}, "mean_difference": 0.108, "mean_absolute_difference_as_percent_of_the_mean_size": 5.5, "mean_absolute_difference_in_changes_between_members_as_percent_of_their_mean_size": 20.5}, "r²SCAN against HSE06": {"on_each_member's_sign": {"agree": 5, "disagree": 0}, "on_each_pair's_order": {"agree": 9, "disagree": 0, "too_close_to_tell": 1}, "mean_difference": -0.194, "mean_absolute_difference_as_percent_of_the_mean_size": 9.9, "mean_absolute_difference_in_changes_between_members_as_percent_of_their_mean_size": 23.8}, "r²SCAN+rVV10 against HSE06": {"on_each_member's_sign": {"agree": 5, "disagree": 0}, "on_each_pair's_order": {"agree": 9, "disagree": 0, "too_close_to_tell": 1}, "mean_difference": -0.404, "mean_absolute_difference_as_percent_of_the_mean_size": 20.5, "mean_absolute_difference_in_changes_between_members_as_percent_of_their_mean_size": 43.3}, "RPBE against HSE06": {"on_each_member's_sign": {"agree": 5, "disagree": 0}, "on_each_pair's_order": {"agree": 8, "disagree": 1, "too_close_to_tell": 1}, "mean_difference": 0.31, "mean_absolute_difference_as_percent_of_the_mean_size": 15.8, "mean_absolute_difference_in_changes_between_members_as_percent_of_their_mean_size": 45.2}}}, {"quantity": "the reaction energy between the separated reactants and products, in eV", "methods_and_checks": ["Plane-wave PAW DFT, with waves that fade out about a cutoff of 510 eV and end at 561, the one k-point (¼, ¼, ¼) and 0.01 eV of Gaussian smearing. A learned potential proposed each route, and r²SCAN and HSE06 each relaxed its ends and its elastic band, unless a member's note says otherwise. The other hybrids are single points on HSE06's path, and the other functionals on r²SCAN's. Each member has its own lowest route, so the partner atoms can differ, as well as what the series changes. A route has a start and an end. Each is this route's own local minimum, with the reactants or the products side by side, and their lowest form can lie well under it. A site alone was relaxed once from the clean stack's structure, with no search for lower forms. Against 10 measured activation energies of H₂'s reaction with dangling bonds and of the H's loss, with zero-point terms, HSE06 was 0.35 eV off on average (16% of their size). That missed our marks, but beat predicting no change between like cases. The others' mean misses were: HISS 0.36 eV (17%), r²SCAN 0.39 eV (18%). At the Si and Ge of a channel, its barriers counted from H₂ in the gas were on average 0.33 eV too low (21%), and its energies to free an H atom 0.48 eV too high (18%). Some of the measured barriers count from H₂ dissolved in the oxide, which could move that first error by 0.1 eV (6%) either way. Those are all in Si, SiGe, SiC or SiO₂, and no other material's, passivant's or step's energy was checked."], "members": [{"member": "HCl", "note": "In r²SCAN another route's end, with the products placed otherwise, lies 0.25 eV under this one's, so the barrier from there is that much higher.", "HSE06": -0.27, "HISS": -0.31, "r²SCAN": -0.5, "r²SCAN+rVV10": -0.71, "RPBE": 0.02}, {"member": "HF", "HSE06": -1.03, "HISS": -1.07, "r²SCAN": -1.25, "r²SCAN+rVV10": -1.3, "RPBE": -0.97}], "agreement": {"margin": 0.05, "all methods": {"on_each_member's_sign": {"agree": 1, "disagree": 0, "too_close_to_tell": 1}, "on_each_pair's_order": {"agree": 1, "disagree": 0}}, "HISS against HSE06": {"on_each_member's_sign": {"agree": 2, "disagree": 0}, "on_each_pair's_order": {"agree": 1, "disagree": 0}, "mean_difference": -0.04, "mean_absolute_difference_as_percent_of_the_mean_size": 6.2, "mean_absolute_difference_in_changes_between_members_as_percent_of_their_mean_size": 0.0}, "r²SCAN against HSE06": {"on_each_member's_sign": {"agree": 2, "disagree": 0}, "on_each_pair's_order": {"agree": 1, "disagree": 0}, "mean_difference": -0.225, "mean_absolute_difference_as_percent_of_the_mean_size": 34.6, "mean_absolute_difference_in_changes_between_members_as_percent_of_their_mean_size": 1.3}, "r²SCAN+rVV10 against HSE06": {"on_each_member's_sign": {"agree": 2, "disagree": 0}, "on_each_pair's_order": {"agree": 1, "disagree": 0}, "mean_difference": -0.355, "mean_absolute_difference_as_percent_of_the_mean_size": 54.6, "mean_absolute_difference_in_changes_between_members_as_percent_of_their_mean_size": 22.4}, "RPBE against HSE06": {"on_each_member's_sign": {"agree": 1, "disagree": 0, "too_close_to_tell": 1}, "on_each_pair's_order": {"agree": 1, "disagree": 0}, "mean_difference": 0.175, "mean_absolute_difference_as_percent_of_the_mean_size": 26.9, "mean_absolute_difference_in_changes_between_members_as_percent_of_their_mean_size": 30.3}}}]}